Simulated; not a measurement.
{"formula": "CrFePt14", "space_group": "P4/mmm", "property": "relaxed structure and formation energy", "method": {"name": "r²SCAN", "program": "our DFT code", "known_error": "On magnetic metals in our tests, it missed measured formation enthalpies by 0.08 eV per atom and volumes by 2% on average. Its competing phases and elements may have used any of our builds. Put on one zero, their energies agreed within 0.13 meV per atom in nine of ten, but about one magnetic run in fifty ended in another state."}, "notes": ["A learned potential took the relaxation's first steps, and DFT finished it. No distortion of lower symmetry was looked for, except any that an order of spins or orbitals brings, so the crystal may be unstable against one.", "The values with spin–orbit coupling rest on a further run, with no atom moved and the spins started along c. All the others leave it out. In our tests on six compounds, our DFT code and VASP differed by 0.01 eV per atom on average in the coupling's effect on the formation energy.", "The hull is built from a list of measured and predicted phases of these elements, in the same method. Most of those were relaxed by a learned potential and then loosely by DFT, which in a few left the potential's cell as it was.", "In our tests the cohesive energies of 22 transition metals missed by 0.4 eV per atom on average, and a compound carries its elements' errors in proportion.", "The states at the Fermi level are averaged over about 0.1 eV.", "A label such as Pt1 counts that element's sites, in the structure's order.", "The formation energy is relative to antiferromagnetic bcc Cr, ferromagnetic bcc Fe and fcc Pt.", "Our list of phases has no other structure of this formula, so none was compared.", "r²SCAN puts the magnetic metals Cr, Fe and Co too low in energy beside many of their compounds, so one that has been made can seem unstable, most of all where that element is among its competing phases. In our tests, the formation energies of CoSb, Co₂P, Zr₂Co, HfCo₂, FeGe, FeSi and Cr₃Si lay about 0.1 to 0.2 eV per atom above measured ones, but those of Pt's alloys with Cr or Fe (CrPt₃, FePt, FePt₃ and Fe₃Pt) lay about as far below.", "r²SCAN can give a metal moments that are too large, or that the real one lacks, and can choose the wrong order."], "structure": {"cell": {"a": 5.522, "c": 7.878}, "sites": [["Cr", "1a", 0, 0, 0], ["Fe", "1c", 0.5, 0.5, 0], ["Pt", "1b", 0, 0, 0.5], ["Pt", "1d", 0.5, 0.5, 0.5], ["Pt", "2e", 0, 0.5, 0.5], ["Pt", "2f", 0, 0.5, 0], ["Pt", "8r", 0.25, 0.25, 0.2417]], "relaxed_in": "r²SCAN", "before_relaxation": {"source": "a calculated one from the Alexandria database", "space_group": "P4/mmm", "cell": {"a": 5.599, "c": 7.82}, "sites": [["Cr", "1a", 0, 0, 0], ["Fe", "1c", 0.5, 0.5, 0], ["Pt", "1b", 0, 0, 0.5], ["Pt", "1d", 0.5, 0.5, 0.5], ["Pt", "2e", 0, 0.5, 0.5], ["Pt", "2f", 0, 0.5, 0], ["Pt", "8r", 0.2495, 0.2495, 0.2415]]}}, "values": {"formation_energy_eV_per_atom": -0.17, "energy_above_hull_meV_per_atom": 16, "cohesive_energy_eV_per_atom": 5.65, "band_gap_eV": 0.0, "states_at_fermi_level_per_eV_per_atom": 1.2, "unenhanced_sommerfeld_coefficient_mJ_per_K2_per_mol_of_atoms": 2.82, "density_g_per_cm3": 19.63, "volume_Å3_per_atom": 15.01, "magnetic_order": "antiferromagnetic", "kind_of_order_is_decided_in_this_method": true, "net_moment_μB_per_formula_unit": 0.0, "formation_energy_with_spin_orbit_eV_per_atom": -0.157, "band_gap_with_spin_orbit_eV": 0.0, "states_at_fermi_level_with_spin_orbit_per_eV_per_atom": 1.16, "dimensions_of_bonding": 3, "is_polar": false, "nearest_neighbours_Å": {"Cr–Pt": 2.73, "Fe–Pt": 2.73, "Pt–Pt": 2.73}, "neighbours": {"Cr": "12 Pt (8 at 2.73 and 4 at 2.76 Å) [cuboctahedron]", "Fe": "12 Pt (8 at 2.73 and 4 at 2.76 Å) [cuboctahedron]", "Pt1, Pt2 and Pt3": "12 Pt at 2.76 to 2.82 Å [cuboctahedron]", "Pt4": "8 Pt at 2.73 Å, 2 Cr at 2.76 Å and 2 Fe at 2.76 Å [cuboctahedron]", "Pt5": "1 Fe at 2.73 Å, 10 Pt (2 at 2.73, 4 at 2.76 and 4 at 2.82 Å) and 1 Cr at 2.73 Å [cuboctahedron]"}, "shortest_distances_of_other_pairs_Å": {"Cr–Fe": 3.9}, "lowest_mixture_of_other_formulas": [{"formula": "FePt8", "space_group": "I4/mmm", "share_of_atoms": 0.562, "formation_energy_eV_per_atom": -0.168, "structure_is_from": "Alexandria"}, {"formula": "CrPt5", "space_group": "Cmmm", "share_of_atoms": 0.25, "formation_energy_eV_per_atom": -0.239, "structure_is_from": "Alexandria"}, {"formula": "CrPt8", "space_group": "I4/mmm", "share_of_atoms": 0.188, "formation_energy_eV_per_atom": -0.17, "structure_is_by_analogy": true}], "energy_above_that_mixture_meV_per_atom": 16}, "run_times": {"relaxation_and_ground_state": ["The learned potential PET-OMat, first guess at the structure, which DFT may not use (16 atoms): 7 s on 4 vCPUs (AMD EPYC).", "Our DFT code, r²SCAN single point, 6 runs (16 atoms): from 23 s (36 k-points, spin-polarised) to 54 s (200 k-points, spin-polarised, light settings) on 4 vCPUs (Intel Xeon), summing to 3.8 min.", "Our DFT code, r²SCAN single point, 10 runs (spin-polarised): from 24 s (16 atoms, 256 k-points, light settings) to 2.2 min (32 atoms, 432 k-points) on 16 vCPUs (Intel Xeon), summing to 11 min.", "Our DFT code, r²SCAN relaxation, 3 runs (spin-polarised): from 36 s (16 atoms, 150 k-points, 5 steps) to 1.7 min (32 atoms, 432 k-points, 4 steps) on 16 vCPUs (Intel Xeon), summing to 3.2 min.", "Our DFT code, r²SCAN single point with band energies (32 atoms, 432 k-points, bands at 69 k-points, spin-polarised): 2.4 min on 16 vCPUs (Intel Xeon).", "Our DFT code, r²SCAN single point with density of states (32 atoms, 36 k-points, 288-point k-mesh for the density of states, spin-polarised): 42 s on 16 vCPUs (Intel Xeon).", "Our DFT code, r²SCAN+SOC single point with density of states (32 atoms, 36 k-points, 288-point k-mesh for the density of states): 3.3 min on 16 vCPUs (Intel Xeon).", "Together these used 5.6 vCPU-hours."]}}